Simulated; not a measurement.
{"formula": "BaCoCr2O8", "space_group": "C2/m", "property": "infrared spectrum", "method": {"name": "r²SCAN+U (U = 2.3 eV on Co and 1 eV on Cr), from the harmonic vibrations at Γ and the Born charges, with those charges from Berry phases, and with the electronic permittivity in HSE06", "program": "dft", "known_error": "In our tests of r²SCAN on 200 measured infrared and Raman lines of 41 crystals, half of the frequencies were within 1.6% and nine in ten within 7%, soft ones worst, but no intensity was compared with a measurement; none of those tests was on a magnet."}, "notes": ["In our tests HSE06's electronic permittivity was 5% below the measured one in MnO, and 7 to 25% below PBEsol+U's in four oxides.", "By symmetry, the optical modes are 9Ag + 6Bg, seen in Raman spectra alone; and 7Au + 11Bu, seen in infrared spectra alone.", "Only a few kinds of bond are examined in naming a mode's motion, so it may also stretch others.", "The lines are at their harmonic, transverse frequencies, and a negative one is imaginary. Stability away from Γ wasn't calculated. Intensities are areas, averaged over directions and for a mole of the formula as it's written. A relative one has the largest as 100, and is null where symmetry forbids the line. Brackets give the direction of the field that is absorbed. Only the main shares of the kinetic energy are given.", "The remaining notes are on the crystal's structure and ground state.", "In our tests on oxides, the gap in r²SCAN with a U missed measured ones by 0.5 eV on average, and was about as often too wide as too narrow.", "r²SCAN+U can choose the wrong magnetic order, or give one to a crystal that really has none.", "With a U, an order of the d orbitals can distort a crystal far more than it really does."], "caution": "Some of these results are doubtful; see the notes after them.", "values": {"infrared_active_lines": 18, "strongest_line_cm-1": null, "as_calculated_for_the_unstable_structure": {"strongest_line_cm-1": 912, "its_intensity_km_per_mol": 2525, "total_intensity_km_per_mol": 7492, "highest_polar_longitudinal_frequency_cm-1": 1017, "lines": [{"frequency_cm-1": -37, "symmetry": "Bg", "relative_intensity": null, "raman_active": true, "kinetic_energy": "O 100%", "motion": "turns CrO₄ groups"}, {"frequency_cm-1": 54, "symmetry": "Au (∥ b)", "relative_intensity": 2, "raman_active": false, "kinetic_energy": "Ba 57%, O 27%"}, {"frequency_cm-1": 57, "symmetry": "Bu (⊥ b)", "relative_intensity": 1, "raman_active": false, "kinetic_energy": "Ba 57%, O 26%"}, {"frequency_cm-1": 89, "symmetry": "Au (∥ b)", "relative_intensity": 0, "raman_active": false, "kinetic_energy": "O 100%", "motion": "turns CrO₄ groups"}, {"frequency_cm-1": 97, "symmetry": "Ag", "relative_intensity": null, "raman_active": true, "kinetic_energy": "O 77%, Cr 23%", "motion": "shifts CrO₄ groups"}, {"frequency_cm-1": 99, "symmetry": "Bg", "relative_intensity": null, "raman_active": true, "kinetic_energy": "O 75%, Cr 25%", "motion": "shifts CrO₄ groups"}, {"frequency_cm-1": 138, "symmetry": "Bu (⊥ b)", "relative_intensity": 4, "raman_active": false, "kinetic_energy": "O 69%, Ba 25%", "motion": "turns CrO₄ groups"}, {"frequency_cm-1": 148, "symmetry": "Bu (⊥ b)", "relative_intensity": 3, "raman_active": false, "kinetic_energy": "Ba 53%, O 33%"}, {"frequency_cm-1": 150, "symmetry": "Au (∥ b)", "relative_intensity": 3, "raman_active": false, "kinetic_energy": "O 87%", "motion": "turns CrO₄ groups"}, {"frequency_cm-1": 155, "symmetry": "Ag", "relative_intensity": null, "raman_active": true, "kinetic_energy": "O 79%, Cr 21%", "motion": "turns CrO₄ groups"}, {"frequency_cm-1": 161, "symmetry": "Bg", "relative_intensity": null, "raman_active": true, "kinetic_energy": "O 84%, Cr 16%", "motion": "turns CrO₄ groups"}, {"frequency_cm-1": 182, "symmetry": "Ag", "relative_intensity": null, "raman_active": true, "kinetic_energy": "Cr 54%, O 46%", "motion": "shifts CrO₄ groups"}, {"frequency_cm-1": 199, "symmetry": "Bu (⊥ b)", "relative_intensity": 12, "raman_active": false, "kinetic_energy": "Co 73%, O 22%"}, {"frequency_cm-1": 222, "symmetry": "Au (∥ b)", "relative_intensity": 14, "raman_active": false, "kinetic_energy": "Co 74%, O 22%"}, {"frequency_cm-1": 269, "symmetry": "Bu (⊥ b)", "relative_intensity": 5, "raman_active": false, "kinetic_energy": "Co 81%", "motion": "stretches Co–O"}, {"frequency_cm-1": 350, "symmetry": "Bu (⊥ b)", "relative_intensity": 0, "raman_active": false, "kinetic_energy": "O 99%", "motion": "bends CrO₄ groups"}, {"frequency_cm-1": 358, "symmetry": "Au (∥ b)", "relative_intensity": 0, "raman_active": false, "kinetic_energy": "O 98%", "motion": "bends CrO₄ groups"}, {"frequency_cm-1": 365, "symmetry": "Bg", "relative_intensity": null, "raman_active": true, "kinetic_energy": "O 99%", "motion": "bends CrO₄ groups"}, {"frequency_cm-1": 366, "symmetry": "Ag", "relative_intensity": null, "raman_active": true, "kinetic_energy": "O 99%", "motion": "bends CrO₄ groups"}, {"frequency_cm-1": 406, "symmetry": "Bu (⊥ b)", "relative_intensity": 4, "raman_active": false, "kinetic_energy": "O 80%, Cr 18%", "motion": "bends CrO₄ groups"}, {"frequency_cm-1": 415, "symmetry": "Ag", "relative_intensity": null, "raman_active": true, "kinetic_energy": "O 85%", "motion": "bends CrO₄ groups"}, {"frequency_cm-1": 421, "symmetry": "Ag", "relative_intensity": null, "raman_active": true, "kinetic_energy": "O 80%, Cr 20%", "motion": "bends CrO₄ groups"}, {"frequency_cm-1": 423, "symmetry": "Bg", "relative_intensity": null, "raman_active": true, "kinetic_energy": "O 76%, Cr 24%", "motion": "bends CrO₄ groups"}, {"frequency_cm-1": 425, "symmetry": "Bu (⊥ b)", "relative_intensity": 0, "raman_active": false, "kinetic_energy": "O 70%, Cr 28%", "motion": "bends CrO₄ groups"}, {"frequency_cm-1": 429, "symmetry": "Au (∥ b)", "relative_intensity": 0, "raman_active": false, "kinetic_energy": "O 69%, Cr 28%", "motion": "bends CrO₄ groups"}, {"frequency_cm-1": 879, "symmetry": "Bg", "relative_intensity": null, "raman_active": true, "kinetic_energy": "O 66%, Cr 34%", "motion": "stretches Cr–O antisymmetrically"}, {"frequency_cm-1": 896, "symmetry": "Ag", "relative_intensity": null, "raman_active": true, "kinetic_energy": "O 66%, Cr 34%", "motion": "stretches Cr–O antisymmetrically"}, {"frequency_cm-1": 912, "symmetry": "Au (∥ b)", "relative_intensity": 100, "raman_active": false, "kinetic_energy": "O 68%, Cr 32%", "motion": "stretches Cr–O antisymmetrically"}, {"frequency_cm-1": 922, "symmetry": "Bu (⊥ b)", "relative_intensity": 91, "raman_active": false, "kinetic_energy": "O 69%, Cr 30%", "motion": "stretches Cr–O antisymmetrically"}, {"frequency_cm-1": 926, "symmetry": "Bu (⊥ b)", "relative_intensity": 38, "raman_active": false, "kinetic_energy": "O 76%, Cr 24%", "motion": "stretches Cr–O"}, {"frequency_cm-1": 931, "symmetry": "Ag", "relative_intensity": null, "raman_active": true, "kinetic_energy": "O 96%", "motion": "stretches Cr–O symmetrically"}, {"frequency_cm-1": 941, "symmetry": "Bu (⊥ b)", "relative_intensity": 19, "raman_active": false, "kinetic_energy": "O 91%", "motion": "stretches Cr–O"}, {"frequency_cm-1": 978, "symmetry": "Ag", "relative_intensity": null, "raman_active": true, "kinetic_energy": "O 72%, Cr 28%", "motion": "stretches Cr–O antisymmetrically"}]}}, "structure": {"cell": {"a": 9.372, "b": 5.47, "c": 7.195, "beta": 90.48}, "sites": [["Ba", "2a", 0, 0, 0], ["Co", "2c", 0, 0, 0.5], ["Cr", "4i", 0.3352, 0, 0.2502], ["O", "4i", 0.1702, 0, 0.324], ["O", "4i", 0.3311, 0, 0.0237], ["O", "8j", 0.0802, 0.2526, 0.6807]], "relaxed_in": "r²SCAN+U (U = 2.3 eV on Co and 1 eV on Cr)", "starting_structure": "a calculated one from the Alexandria database"}, "ground_state": {"method": "r²SCAN+U", "program": "dft", "energy_above_hull_meV_per_atom": 13, "magnetic_order": "ferromagnetic", "kind_of_order_is_decided_in_this_method": false}, "notes_on_the_results": {"notes": ["The second strongest line, at 922 cm⁻¹, is 91% as strong as the strongest, so a small error could make them change places. No line or strength counts as a value, since the structure is unstable.", "The Born charges, as means over directions and each element's atoms, are 2.82 for Ba, 2.84 for Co, 3.35 for Cr and −1.55 for O. A line's dipole needn't follow from the mean Born charges, since their principal values run from −3.51 to −0.56 for O.", "An imaginary frequency means that in r²SCAN+U the crystal would distort along that vibration. Moving the atoms along the vibration at 37i cm⁻¹ would lower the space group to P-1.", "The remaining notes are on the crystal's structure and ground state.", "The crystal's structure is within 0.1 Å of space group P-3m1.", "The crystal's relaxation began in space group P-3m1 with 12 atoms in the primitive cell, and didn't keep that symmetry.", "The magnetic order is undecided, since the lowest states are too close to rank with confidence.", "The gap depends on the order: in r²SCAN+U and on the same k-points, another state, with opposed spins and no net moment, has a gap that is 0.08 eV wider."]}, "run_times": {"this_property": ["r²SCAN+U finite-difference Γ-point phonons with their ground state (12 atoms, 75 k-points, spin-polarised): 3.1 min on 16 vCPUs (AMD EPYC).", "r²SCAN+U single point with Berry-phase polarisation, 23 runs (12 atoms, 144 k-points, spin-polarised): 9 to 46 s each on 16 vCPUs, summing to 7.9 min.", "HSE06 single point (12 atoms, 24 k-points, spin-polarised): 2.5 min on 16 vCPUs (AMD EPYC).", "HSE06 DFPT permittivity and Born charges with their ground state (12 atoms, 24 k-points, further k-points of its own for the field's response, spin-polarised): 4.5 min on 16 vCPUs (AMD EPYC).", "Together these used 4.8 vCPU-hours."]}}